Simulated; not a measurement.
{"formula": "FeNi3Rh", "space_group": "Cmcm", "property": "magnetic ground state among collinear orders", "method": {"name": "r²SCAN", "program": "dft", "known_error": "On metals of V to Ni other than oxides and halides in our tests, it told rightly whether a magnet has a net moment or is an antiferromagnet in 82 of 96, made strong magnets' net moments 14% too large on average, and gave moments to 13 of 22 that have no magnetic order. Its competing phases and elements may have used any of our builds. Put on one zero, their energies agreed within 0.13 meV per atom in nine of ten, but about one magnetic run in fifty ended in another state."}, "notes": ["The moments are spins alone, and a site's is that within a sphere whose radius is about 0.4 of its atom's shortest bond.", "A label such as Ni1 counts that element's sites, in the structure's order.", "Moments that are too large can reverse the polarisation's sign, as they do in iron.", "r²SCAN puts the magnetic metals Cr, Fe and Co too low in energy beside many of their compounds, so one that has been made can seem unstable, most of all where that element is among its competing phases.", "In our tests r²SCAN made most magnetic metals' net moments too large, a few by over half. A weak moment can be several times too large, and even a large one may not be real."], "caution": "Some of these results are doubtful; see the notes after them.", "structure": {"cell": {"a": 2.625, "b": 21.779, "c": 4.084}, "sites": [["Fe", "4c", 0, 0.13, 0.25], ["Ni", "4c", 0, 0.5338, 0.25], ["Ni", "4c", 0, 0.7352, 0.25], ["Ni", "4c", 0, 0.9389, 0.25], ["Rh", "4c", 0, 0.3357, 0.25]], "relaxed_in": "r²SCAN", "starting_structure": "a calculated one from the Alexandria database"}, "values": {"magnetic_order": "ferromagnetic", "kind_of_order_is_decided_in_this_method": true, "net_moment_μB_per_formula_unit": 6.12, "magnetisation_T": 1.22, "site_moments_μB": {"Fe": 3.16, "Ni1": 0.84, "Ni2": 0.88, "Ni3": 0.8, "Rh": 0.77}, "spin_polarisation_at_fermi_level_percent": -65, "list_of_orders": [{"order": "parallel spins", "energy_meV_per_magnetic_atom": 0}, {"order": "spins opposed in none of the Fe–Fe pairs at 2.63 Å, none at 4.08 Å, all at 5.76 Å and none at 6.02 Å", "energy_meV_per_magnetic_atom": 31}, {"order": "spins opposed in none of the Fe–Fe pairs at 2.63 Å, none at 4.08 Å, none at 5.76 Å and all at 6.02 Å", "energy_meV_per_magnetic_atom": 32}, {"order": "spins opposed in none of the Fe–Fe pairs at 2.63 Å, half at 4.08 Å, 1/4 at 5.76 Å and 1/4 at 6.02 Å", "energy_meV_per_magnetic_atom": 39}, {"order": "spins opposed in all of the Fe–Fe pairs at 2.63 Å, none at 4.08 Å, half at 5.76 Å and none at 6.02 Å", "energy_meV_per_magnetic_atom": 79}]}, "ground_state": {"method": "r²SCAN", "program": "dft", "energy_above_hull_meV_per_atom": 95}, "notes_on_the_results": {"notes": ["By their coarse meshes of k-points, the list's energies can be several meV off.", "The polarisation is averaged over about 0.1 eV, and is negative since it favours the minority spin.", "This is the lowest state found from 14 collinear starts. The list's distances and energies, per Fe or Ni atom, are from rougher runs with fewer k-points, on the structure relaxed from parallel spins. With the two compared states relaxed and with the full k-points, the best other state (spins opposed in none of the pairs at 2.63 Å, none at 4.08 Å, none at 5.76 Å and all at 6.02 Å) lies 29 meV per Fe or Ni atom higher. The list leaves out further states, from +56 up.", "The ground state leaves out spin–orbit coupling, which is strong on Rh, and can change or remove the moments, and with them the order and any gap."]}}